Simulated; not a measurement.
{"formula": "ScZr3Rh4", "space_group": "Pmmm", "property": "electric field gradients and quadrupole couplings", "method": {"name": "r²SCAN", "program": "dft", "known_error": "In our tests on 74 crystals, 83 quadrupole couplings of various elements lay typically 10% from the measured ones, and within 25% four times in five, though small ones can be far off."}, "notes": ["The gradients are for atoms at rest. Vzz is the tensor's principal value of largest size. A coupling is the size of eQVzz/h, for the isotope's tabulated quadrupole moment Q (Stone, IAEA, INDC(NDS)-0833, 2021). A site's number counts its element's sites in the structure's order."], "caution": "Some of these results are doubtful; see the notes after them.", "structure": {"cell": {"a": 3.186, "b": 4.673, "c": 9.359}, "sites": [["Sc", "1a", 0, 0, 0], ["Zr", "1c", 0, 0, 0.5], ["Zr", "2r", 0, 0.5, 0.2468], ["Rh", "1f", 0.5, 0.5, 0], ["Rh", "1h", 0.5, 0.5, 0.5], ["Rh", "2s", 0.5, 0, 0.2494]], "relaxed_in": "r²SCAN", "starting_structure": "a calculated one from the Alexandria database"}, "values": {"sites": {"Sc": {"Vzz_1e21_V_per_m2": 0.95, "asymmetry": 0.48, "Vzz_axis": "along a", "isotope": "45Sc", "quadrupole_coupling_size_MHz": 5.05, "highest_NQR_line_MHz": 1.06}, "Zr1": {"Vzz_1e21_V_per_m2": 1.3, "asymmetry": 0.87, "isotope": "91Zr", "quadrupole_coupling_size_MHz": 5.54, "highest_NQR_line_MHz": 1.49}, "Zr2": {"Vzz_1e21_V_per_m2": 1.08, "asymmetry": 0.02, "isotope": "91Zr", "quadrupole_coupling_size_MHz": 4.59, "highest_NQR_line_MHz": 1.38}, "Rh1": {"Vzz_1e21_V_per_m2": 2.37, "asymmetry": 0.25}, "Rh2": {"Vzz_1e21_V_per_m2": 1.76, "asymmetry": 0.49}, "Rh3": {"Vzz_1e21_V_per_m2": -1.32, "asymmetry": 0.71}}}, "ground_state": {"method": "r²SCAN", "program": "dft", "energy_above_hull_meV_per_atom": 56, "magnetic_order": "none"}, "notes_on_the_results": {"notes": ["At Zr1, Zr2, Rh1, Rh2 and Rh3, a coarser mesh of k-points may change the gradient by up to a quarter, or by 0.04 × 10²¹ V/m² where it is small.", "Where the asymmetry is near 1, Vzz's sign and axis say little."]}, "run_times": {"this_property": ["r²SCAN single point with electric field gradients, 2 runs (8 atoms): 14 s (1,300 k-points) and 25 s (2,808 k-points) on 16 vCPUs (AMD EPYC)."]}}